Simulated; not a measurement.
{"formula": "VMo5", "space_group": "Cmmm", "property": "optical response and colour of a metal", "method": {"name": "r²SCAN", "program": "dft", "known_error": "In our tests on 21 metals, its reflectance near 633 nm missed the measured one by 4 percentage points in the median, but by 19 to 28 in copper, TiN and AuAl₂, and in an earlier test by 38 in VN."}, "notes": ["The spectrum is that of independent particles, without local fields or spin–orbit coupling. The free electrons' damping isn't calculated, but taken as 0.1 eV. The transitions between bands are smeared by 0.1 eV, and their lifetimes, which would smooth peaks and dips, are left out.", "A reflectance is a flat surface's at normal incidence, and the colour is that of its mirror reflection in daylight. They and ε are means over polarisations. The film is free-standing and has that mean ε, and the sunlight is AM1.5G. The sphere is far smaller than the wavelength, and a value for a range is a mean over photon energy.", "The lowest plasmon is taken as the first energy at which ε₁ rises through zero with an ε₂ under 2, or under 5 if that zero is sharp. The strongest peak of energy loss can lie far higher. Over 8 eV ε₁ often grazes zero, so the plasmon can be many eV wide, and another zero could have counted. Its energy hasn't been tested against measurement."], "structure": {"cell": {"a": 4.418, "b": 9.369, "c": 4.413}, "sites": [["V", "2a", 0, 0, 0], ["Mo", "2c", 0.5, 0, 0.5], ["Mo", "4i", 0, 0.3333, 0], ["Mo", "4j", 0, 0.1654, 0.5]], "relaxed_in": "r²SCAN", "starting_structure": "a calculated one from the Alexandria database"}, "values": {"unscreened_plasma_energy_of_free_electrons_eV": 7.28, "least_unscreened_plasma_energy_over_polarisations_eV": 7.03, "polarisation_of_plasmon_and_onset": "none, as they are those of the mean ε", "lowest_plasmon_eV": 11.22, "interband_onset_eV": null, "reflectance_percent": {"450 nm": 58, "550 nm": 59, "633 nm": 60, "650 nm": 60}, "permittivity_at_633_nm": {"ε1": -0.63, "ε2": 29}, "interband_ε2": {"0.5 eV": 38, "0.75 eV": 24, "1 eV": 31, "1.25 eV": 35, "1.5 eV": 36, "2 eV": 28, "3 eV": 23, "5 eV": 17}, "plasmonic_quality_−ε1/ε2_at_633_nm": 0.02, "colour_CIELAB": {"L*": 81, "a*": -1, "b*": 1, "C*": 1}, "sunlight_absorbed_by_an_opaque_piece_percent": 34, "daylight_through_a_10_nm_film_percent": 14, "width_of_hyperbolic_range_eV": 0.0, "absorption_of_a_small_sphere_in_water_um2_per_um3": {"400 to 700 nm": 9.5, "700 to 1350 nm": 3.8}, "mean_interband_ε2_from_800_to_2500_nm": 31}, "ground_state": {"method": "r²SCAN", "program": "dft", "energy_above_hull_meV_per_atom": 0, "magnetic_order": "none"}, "notes_on_the_results": {"notes": ["The free electrons' plasma energy is 7.28 eV (7.5 along a, 7.0 along b and 7.3 along c). The mean ε₁ first rises through zero at 1.99 eV, but with an ε₂ of 28 that is too damped to count as a plasmon. The lowest zero that is sharp, or has little loss, is the plasmon at 11.22 eV.", "Up to 8 eV, the mean ε₂ of the transitions between bands has local peaks of 36 at 1.4 eV and 4.6 at 7.8 eV. It is already over 1 at 0.3 eV, the lowest energy that is looked at, so no onset is given. A clear window, in which it stays under 1 just above the plasmon, is looked for only where the plasmon lies under 5 eV.", "The absorption of a small sphere of it in water has no strong, clear peak between 0.5 and 5 eV, but rises to 23 μm² per μm³ by 5 eV. The sphere's plasmon needs ε₁ near −3.5 and a small ε₂.", "From 3.66 eV to 3.85 eV, ε₁ is negative for one polarisation and positive for another, and that is the widest of several such stretches. But to count as hyperbolic it has to be larger in size than ε₂ in both, and no such range is 0.05 eV wide. Within that stretch it comes nearest at 3.79 eV, where ε is 0.65 + 26i along a, −0.76 + 25i along b and 0.88 + 27i along c."]}, "run_times": {"this_property": ["r²SCAN single point with independent-particle optics (6 atoms, 600 k-points, 59 empty bands): 9.0 min on 4 vCPUs (AMD EPYC)."]}}